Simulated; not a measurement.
{"formula": "Hf2Fe2Al", "space_group": "Cmmm", "property": "magnetic moments under pressure", "method": {"name": "r²SCAN, from cells of slightly less and more volume with the shape and atoms relaxed, at 0 K", "program": "dft", "known_error": "In our tests of r²SCAN on three strongly magnetic metals, the net moment's fall with pressure was within 12% of the measured one in two of them, but three times too small in YFe₂, and in 29 crystals whose d ln m/d ln V was 1 or more, another meta-GGA found no magnetic order in half, and typically differed by a factor of two in the rest."}, "notes": ["The values leave out spin–orbit coupling.", "The remaining notes are on the crystal's structure and ground state.", "r²SCAN puts the magnetic metals Cr, Fe and Co too low in energy beside many of their compounds, so one that has been made can seem unstable, most of all where that element is among its competing phases.", "r²SCAN can give a metal moments that are too large, or that the real one lacks, and can choose the wrong order."], "structure": {"cell": {"a": 3.59, "b": 13.595, "c": 3.391}, "sites": [["Hf", "4i", 0, 0.1263, 0], ["Fe", "4j", 0, 0.3041, 0.5], ["Al", "2c", 0.5, 0, 0.5]], "relaxed_in": "r²SCAN", "starting_structure": "a guess, made by putting other elements into a structure that a learned potential had relaxed, and scaling its cell"}, "values": {"log_moment_slope_with_log_volume": 1.18, "hydrostatic_bulk_modulus_GPa": 128}, "ground_state": {"method": "r²SCAN", "program": "dft", "energy_above_hull_meV_per_atom": 190, "magnetic_order": "ferromagnetic"}, "notes_on_the_results": {"notes": ["With 2% less and more volume (steps of 0.02 in ln V), and the shape and atoms relaxed, in the same magnetic order, the pressure changes by +2.67 and −2.46 GPa, which is a bulk modulus of 128 GPa. Each 1% of volume changes a by 0.29%, b by 0.28% and c by 0.43%.", "The integral of the spin density's size, which is 1.10 μB per atom, changes by −2.38% when squeezed and by +2.36% when stretched, so d ln m/d ln V is 1.18. The net moment changes by −0.043 and +0.040 μB per formula unit."]}, "run_times": {"this_property": ["r²SCAN relaxation in a fixed cell, 6 runs (5 atoms, 1,188 k-points, spin-polarised): from 10 s (2 steps) to 44 s (4 steps) on 16 vCPUs, summing to 2.8 min."]}}